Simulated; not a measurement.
{"formula": "Y3FeAlS7", "space_group": "P6_3", "property": "electric field gradients and quadrupole couplings", "method": {"name": "r²SCAN", "program": "dft", "known_error": "In our tests on 74 crystals, none a known magnet or with a U, 83 quadrupole couplings lay typically 10% from the measured ones, but small ones can be far off, and in four salts with nearly degenerate d orbitals Fe's Mössbauer splittings were mostly 1.6 to 3 times too large."}, "notes": ["The gradients are for atoms at rest. Vzz is the tensor's principal value of largest size. A coupling is the size of eQVzz/h, for the isotope's tabulated quadrupole moment Q (Stone, IAEA, INDC(NDS)-0833, 2021). A site's number counts its element's sites in the structure's order.", "The remaining notes are on the crystal's structure and ground state.", "r²SCAN can choose the wrong magnetic order, or give one to a crystal that really has none."], "caution": "The crystal's structure or ground state is in some doubt; see the notes after the results.", "values": {"sites": {"Y": {"Vzz_1e21_V_per_m2": -5.9, "asymmetry": 0.06}, "Fe": {"Vzz_1e21_V_per_m2": 15.4, "asymmetry": 0.11}, "Al": {"Vzz_1e21_V_per_m2": -0.23, "asymmetry": 0.36, "Vzz_axis": "along c (towards a neighbouring S)", "isotope": "27Al", "quadrupole_coupling_size_MHz": 0.825, "highest_NQR_line_MHz": 0.242}, "S1": {"Vzz_1e21_V_per_m2": 4.44, "asymmetry": 0.02, "isotope": "33S", "quadrupole_coupling_size_MHz": 7.45, "highest_NQR_line_MHz": 3.73}, "S2": {"Vzz_1e21_V_per_m2": 2.24, "asymmetry": 0.35, "isotope": "33S", "quadrupole_coupling_size_MHz": 3.76, "highest_NQR_line_MHz": 1.92}, "S3": {"Vzz_1e21_V_per_m2": -3.26, "asymmetry": 0.65, "isotope": "33S", "quadrupole_coupling_size_MHz": 5.48, "highest_NQR_line_MHz": 2.92}}}, "structure": {"cell": {"a": 9.622, "c": 6.144}, "sites": [["Y", "6c", 0.153, 0.3779, 0], ["Fe", "2a", 0, 0, 0.3289], ["Al", "2b", "1/3", "2/3", 0.4247], ["S", "2b", "1/3", "2/3", 0.7878], ["S", "6c", 0.0917, 0.5709, 0.2698], ["S", "6c", 0.1021, 0.2375, 0.5885]], "relaxed_in": "r²SCAN", "starting_structure": "a calculated one from the Materials Project"}, "ground_state": {"method": "r²SCAN", "program": "dft", "energy_above_hull_meV_per_atom": 18, "magnetic_order": "antiferromagnetic", "kind_of_order_is_decided_in_this_method": false}, "notes_on_the_results": {"notes": ["By Löwdin's projections, Al's p orbital along the axis of Vzz holds 0.57 electrons, and the two across it 0.54 each on average. These counts move charge from anions to cations, so they compare only between sites with like neighbours, and to about 0.03 electron. In our tests an imbalance of under 0.2 electron followed the gradient poorly.", "The gradients are those of the magnetic state, whose order, uneven filling of the orbitals or slight distortion can give a site a gradient or an asymmetry that the structure's symmetry forbids. Where it makes a site's atoms differ, the largest is given. Vzz runs from −5.90 to −5.34 at Y, from +2.11 to +2.24 at S2 and from −3.26 to −1.92 at S3. An NQR line leaves out the hyperfine field of that order, which would split it.", "The remaining notes are on the crystal's structure and ground state.", "The magnetic order is undecided, since the states that were compared may fill their orbitals differently.", "A distortion to a lower symmetry strains the crystal by up to 0.5% and shifts atoms by up to 0.04 Å, which is averaged out in the structure that is given.", "Without a U, the gap in r²SCAN of a compound with moments on an open d shell can be several times too narrow."]}, "run_times": {"this_property": ["r²SCAN single point with electric field gradients (24 atoms, 80 k-points, spin-polarised): 98 s on 16 vCPUs (AMD EPYC).", "r²SCAN single point (24 atoms, 80 k-points, spin-polarised): 2.5 min on 16 vCPUs (AMD EPYC).", "Together these used 67 vCPU-minutes."]}}